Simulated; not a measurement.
{"formula": "Al2SiTe", "space_group": "I-42d", "property": "infrared spectrum", "method": {"name": "r²SCAN+rVV10, from the harmonic vibrations at Γ and the Born charges, with the response to a field in r²SCAN", "program": "dft", "known_error": "In our tests of r²SCAN on 200 measured infrared and Raman lines of 41 crystals, half of the frequencies were within 1.6% and nine in ten within 7%, soft ones worst, but no intensity was compared with a measurement."}, "notes": ["By symmetry, the optical modes are A1 + 3B1, seen in Raman spectra alone; 3B2 + 6E, seen in both Raman and infrared spectra; and 2A2, seen in neither.", "Only a few kinds of bond are examined in naming a mode's motion, so it may also stretch others.", "The lines are at their harmonic, transverse frequencies. Stability away from Γ wasn't calculated. Intensities are areas, averaged over directions and for a mole of the formula as it's written. A relative one has the largest as 100, and is null where symmetry forbids the line. Brackets give the direction of the field that is absorbed. Only the main shares of the kinetic energy are given.", "The values leave out spin–orbit coupling.", "The remaining notes are on the crystal's structure and ground state.", "The gap in r²SCAN+rVV10 is typically 20 to 30% too narrow, by our tests.", "With spin–orbit coupling a gap in r²SCAN+rVV10 is usually too narrow, so it needn't be nearer the real one than the gap without."], "caution": "Some of these results are doubtful; see the notes after them.", "values": {"infrared_active_lines": 9, "strongest_line_cm-1": 450, "its_intensity_km_per_mol": 374, "total_intensity_km_per_mol": 1385, "highest_polar_longitudinal_frequency_cm-1": 489, "lines": [{"frequency_cm-1": 79, "symmetry": "E (⊥ c)", "relative_intensity": 0, "raman_active": true, "kinetic_energy": "Te 73%, Al 23%"}, {"frequency_cm-1": 106, "symmetry": "B1", "relative_intensity": null, "raman_active": true, "kinetic_energy": "Te 86%"}, {"frequency_cm-1": 134, "symmetry": "B2 (∥ c)", "relative_intensity": 1, "raman_active": true, "kinetic_energy": "Al 37%, Si 37%, Te 26%"}, {"frequency_cm-1": 135, "symmetry": "E (⊥ c)", "relative_intensity": 0, "raman_active": true, "kinetic_energy": "Al 47%, Si 41%"}, {"frequency_cm-1": 187, "symmetry": "E (⊥ c)", "relative_intensity": 18, "raman_active": true, "kinetic_energy": "Al 42%, Te 30%, Si 28%"}, {"frequency_cm-1": 211, "symmetry": "B1", "relative_intensity": null, "raman_active": true, "kinetic_energy": "Al 64%, Si 22%"}, {"frequency_cm-1": 226, "symmetry": "E (⊥ c)", "relative_intensity": 50, "raman_active": true, "kinetic_energy": "Al 75%, Te 24%"}, {"frequency_cm-1": 239, "symmetry": "B2 (∥ c)", "relative_intensity": 38, "raman_active": true, "kinetic_energy": "Al 87%"}, {"frequency_cm-1": 288, "symmetry": "A2", "relative_intensity": null, "raman_active": false, "kinetic_energy": "Al 100%"}, {"frequency_cm-1": 296, "symmetry": "A1", "relative_intensity": null, "raman_active": true, "kinetic_energy": "Al 100%"}, {"frequency_cm-1": 372, "symmetry": "E (⊥ c)", "relative_intensity": 84, "raman_active": true, "kinetic_energy": "Si 63%, Al 36%", "motion": "stretches Al–Si"}, {"frequency_cm-1": 379, "symmetry": "A2", "relative_intensity": null, "raman_active": false, "kinetic_energy": "Al 100%", "motion": "stretches Al–Si"}, {"frequency_cm-1": 394, "symmetry": "B1", "relative_intensity": null, "raman_active": true, "kinetic_energy": "Si 75%, Al 25%", "motion": "stretches Al–Si"}, {"frequency_cm-1": 450, "symmetry": "E (⊥ c)", "relative_intensity": 100, "raman_active": true, "kinetic_energy": "Al 51%, Si 49%", "motion": "stretches Al–Si"}, {"frequency_cm-1": 473, "symmetry": "B2 (∥ c)", "relative_intensity": 79, "raman_active": true, "kinetic_energy": "Al 50%, Si 50%", "motion": "stretches Al–Si"}]}, "structure": {"cell": {"a": 5.941, "c": 11.883}, "sites": [["Al", "8d", 0.2047, 0.25, 0.125], ["Si", "4a", 0, 0, 0], ["Te", "4b", 0, 0, 0.5]], "relaxed_in": "r²SCAN+rVV10", "starting_structure": "a calculated one from the Alexandria database"}, "ground_state": {"method": "r²SCAN+rVV10", "program": "dft", "energy_above_hull_meV_per_atom": 41, "magnetic_order": "none"}, "notes_on_the_results": {"notes": ["The second strongest line, at 372 cm⁻¹, is 84% as strong as the strongest, so a small error could make them change places.", "The Born charges, as means over directions and each element's atoms, are 2.04 for Al, −1.87 for Si and −2.22 for Te."]}, "run_times": {"this_property": ["r²SCAN+rVV10 finite-difference Γ-point phonons with their ground state (8 atoms, 147 k-points): 76 s on 4 vCPUs (Intel Xeon 6975P-C).", "r²SCAN DFPT permittivity and Born charges with their ground state (8 atoms, 147 k-points, 8×8×8 k-mesh for the density and further k-points of its own for the field's response): 3.1 min on 4 vCPUs (AMD EPYC 7R32).", "Together these used 18 vCPU-minutes."]}}